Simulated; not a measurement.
{"formula": "Cu2HgSiTe2Se2", "space_group": "Fmm2", "property": "surface energy and band edges", "of": {"face": "(1 1 3)", "terminations": ["Cu, with Se at 0.28 Å beneath it as cut", "Te, with Si at 0.68 Å beneath it as cut"]}, "method": {"name": "r²SCAN+rVV10 on a slab, with HSE06 for the band edges that are marked so", "program": "dft", "known_error": "We haven't tested such a face's values against measurement."}, "notes": ["The cut breaks 4.8 Cu–Te (2.54 Å), 1.6 Cu–Se (2.42 Å), 1.6 Hg–Se (2.78 Å) and 1.6 Si–Te (2.52 Å) bonds per nm², for the two new faces together.", "The slab's two sides differ, so its energy and stress are their means, and any pair of numbers is in the order of the terminations.", "The slab is bare and stoichiometric. A learned potential (PET-OMat) chose its cut and starting positions, from which r²SCAN+rVV10 relaxed it, with its middle held. A reconstruction may have been missed.", "The remaining notes are on the crystal's structure and ground state.", "r²SCAN+rVV10 puts Cu's and Ag's filled d levels too high, so such a compound's gap is typically 0.6 to 1.1 eV too narrow, and can close.", "With spin–orbit coupling a gap in r²SCAN+rVV10 is usually too narrow, so it needn't be nearer the real one than the gap without."], "caution": "Some of these results are doubtful; see the notes after them.", "structure": {"cell": {"a": 8.385, "b": 8.45, "c": 11.228}, "sites": [["Cu", "8b", 0.25, 0.25, 0], ["Hg", "4a", 0, 0, 0.2388], ["Si", "4a", 0, 0, 0.7257], ["Te", "8c", 0, 0.2257, 0.873], ["Se", "8d", 0.2225, 0, 0.6039]], "relaxed_in": "r²SCAN+rVV10", "starting_structure": "a calculated one from the Open Quantum Materials Database", "slab": {"atoms": 48, "thickness_A": 19.0, "surface_cell": {"a": 5.95, "b": 10.94, "gamma": 105.4}}}, "values": {"mean_surface_energy_J_per_m2": 0.48, "ionisation_energy_eV": null, "electron_affinity_eV": null, "mean_tensile_surface_stress_averaged_over_directions_N_per_m": 0.3, "outer_atoms_move_out_from_slab_middle_A": [{"Cu": -1.17}, {"Te": 0.08}]}, "ground_state": {"method": "r²SCAN+rVV10", "program": "dft", "energy_above_hull_meV_per_atom": 37, "magnetic_order": "none"}, "notes_on_the_results": {"notes": ["Once relaxed, the slab seems to have an electric field inside, which tilts its levels from one face to the other. So its levels are unreliable, and aren't given as values.", "Relaxing moves Cu atoms by up to 1.2 Å, so the values are of a face that has rearranged, and may no longer end as it was cut.", "The values leave out spin–orbit coupling, which takes the crystal's gap from 0.12 to 0.00 eV, and can move both band edges. If it inverts the bands, the real face may have states that cross the gap.", "Another cut of this face, which the learned potential puts about as low or lower, wasn't calculated to the end or failed a check."]}, "run_times": {"this_property": ["The learned potential PET-OMat, first guess at the structure, which DFT may not use (8 atoms): 8 s on 4 vCPUs (AMD EPYC).", "The learned potential PET-OMat, screening and relaxations of candidate slabs, 4 runs (at most 128 atoms): from 68 s (1 face) to 5.2 min (13 faces) on 16 vCPUs (AMD EPYC), summing to 10 min.", "r²SCAN+rVV10 single point, 26 runs: from 17 s (32 atoms, 6 k-points, cell with vacuum) to 4.1 min (64 atoms, 40 k-points, cell with vacuum) on 16 vCPUs (AMD EPYC), summing to 30 min.", "r²SCAN+rVV10 single point, 5 runs: from 14 s (8 atoms, 150 k-points) to 47 s (24 atoms, 9 k-points, cell with vacuum) on 4 vCPUs (AMD EPYC), summing to 2.3 min.", "r²SCAN+rVV10 relaxation in a fixed cell, 6 runs (cell with vacuum): from 49 s (24 atoms, 16 k-points, 7 steps) to 3.1 min (64 atoms, 12 k-points, 6 steps) on 16 vCPUs (AMD EPYC), summing to 11 min.", "r²SCAN+rVV10 single point with band energies, 3 runs (cell with vacuum): from 81 s (40 atoms, 16 k-points, bands at 20 k-points) to 3.9 min (64 atoms, 12 k-points, bands at 17 k-points) on 16 vCPUs (AMD EPYC), summing to 7.6 min.", "r²SCAN+rVV10 single point with band energies, 2 runs (8 atoms, bands at 1 k-point): 9 s (75 k-points) and 10 s (5×5×5 k-mesh) on 4 vCPUs (AMD EPYC).", "HSE06 single point with band energies (8 atoms, 75 k-points, bands at 1 k-point): 24 s on 16 vCPUs (AMD EPYC).", "HSE06 single point (8 atoms, 75 k-points): 37 s on 16 vCPUs (AMD EPYC).", "HSE06 single point with band energies (8 atoms, 75 k-points, bands at 4 k-points): 34 s on 16 vCPUs (AMD EPYC).", "HSE06 single point, 3 runs (cell with vacuum): from 90 s (24 atoms, 9 k-points) to 4.8 min (48 atoms, 6 k-points) on 16 vCPUs (AMD EPYC), summing to 8.1 min.", "Together these used 18 vCPU-hours.", "These runs were for 7 cuts of its faces together."]}}